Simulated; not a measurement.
{"formula": "LaAg5Te4", "space_group": "Immm", "property": "electric field gradients and quadrupole couplings", "method": {"name": "r²SCAN+rVV10", "program": "dft", "known_error": "In our tests on 74 crystals, 83 quadrupole couplings of various elements lay typically 10% from the measured ones, and within 25% four times in five, though small ones can be far off."}, "notes": ["The gradients are for atoms at rest. Vzz is the tensor's principal value of largest size. A coupling is the size of eQVzz/h, for the isotope's tabulated quadrupole moment Q (Stone, IAEA, INDC(NDS)-0833, 2021). A site's number counts its element's sites in the structure's order.", "Spin–orbit coupling is left out, which can move the gradients at and beside Te. In our tests it moved some heavy elements' by next to nothing, and Bi's in Bi₂Se₃ by over half.", "The remaining notes are on the crystal's structure and ground state.", "The ground state's two gaps alone don't show whether spin–orbit coupling has inverted the bands.", "r²SCAN+rVV10 puts Cu's and Ag's filled d levels too high, so such a compound's gap is typically 0.6 to 1.1 eV too narrow, and can close."], "caution": "Some of these results are doubtful; see the notes after them.", "structure": {"cell": {"a": 4.549, "b": 8.395, "c": 14.483}, "sites": [["Ag", "2a", 0, 0, 0], ["Ag", "8l", 0, 0.19, 0.3138], ["La", "2d", 0.5, 0, 0.5], ["Te", "4h", 0, 0.2752, 0.5], ["Te", "4j", 0.5, 0, 0.2699]], "relaxed_in": "r²SCAN+rVV10", "starting_structure": "a calculated one from the Alexandria database"}, "values": {"sites": {"Ag1": {"Vzz_1e21_V_per_m2": 12.3, "asymmetry": 0.12}, "Ag2": {"Vzz_1e21_V_per_m2": -1.06, "asymmetry": 0.81}, "La": {"Vzz_1e21_V_per_m2": 2.41, "asymmetry": 0.69, "Vzz_axis": "along b", "isotope": "139La", "quadrupole_coupling_size_MHz": 12.0, "highest_NQR_line_MHz": 2.45}, "Te1": {"Vzz_1e21_V_per_m2": 12.4, "asymmetry": 0.89}, "Te2": {"Vzz_1e21_V_per_m2": -27.5, "asymmetry": 0.29}}}, "ground_state": {"method": "r²SCAN+rVV10", "program": "dft", "energy_above_hull_meV_per_atom": 84, "magnetic_order": "none"}, "notes_on_the_results": {"notes": ["Where the asymmetry is near 1, Vzz's sign and axis say little."]}, "run_times": {"this_property": ["r²SCAN+rVV10 single point with electric field gradients (10 atoms, 135 k-points): 25 s on 4 vCPUs (AMD EPYC)."]}}